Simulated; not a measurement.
{"formula": "In2PuO6", "space_group": "P4_2/mnm", "property": "relaxed structure and formation energy", "method": {"name": "r²SCAN", "program": "dft", "known_error": "On compounds of Pa to Cm in our tests, with or without rVV10, it missed over 50 measured formation enthalpies by 0.07 to 0.08 eV per atom and 147 volumes by 2.2% on average."}, "notes": ["A learned potential took the relaxation's first steps, and DFT finished it. No distortion of lower symmetry was looked for, except any that an order of spins or orbitals brings, so the crystal may be unstable against one.", "The values with spin–orbit coupling rest on a further run, with no atom moved and the spins started along c. All the others leave it out. With Pa to Cm we haven't tested the coupling's effect on the formation energy against measurement, and it can differ much between functionals and between programs.", "The hull is built from a list of measured and predicted phases of these elements, in the same method. Most of those were relaxed by a learned potential and then loosely by DFT, which in a few left the potential's cell as it was.", "In our tests the cohesive energies of Th to Cm missed by up to 1 eV per atom.", "The density takes Pu's mass number as 244.", "A label such as O1 counts that element's sites, in the structure's order.", "Our list of phases has no other structure of this formula, so none was compared.", "A partly filled 5f shell has several states in r²SCAN, and a calculation can end in one that is up to 0.1 eV per atom above the lowest, with another gap and another ranking of the magnetic orders.", "The moments on plutonium are the spins alone, without the orbital moment, which opposes the spin and is usually as large or larger. The real moments on plutonium, and their order, may be quite different, or they may vanish.", "Plutonium has no stable isotope, so this crystal is radioactive.", "With spin–orbit coupling a gap in r²SCAN is usually too narrow, so it needn't be nearer the real one than the gap without.", "r²SCAN can choose the wrong magnetic order, or give one to a crystal that really has none."], "structure": {"cell": {"a": 4.954, "c": 9.839}, "sites": [["In", "4e", 0, 0, 0.3349], ["Pu", "2a", 0, 0, 0], ["O", "4f", 0.2988, 0.2988, 0], ["O", "8j", 0.3087, 0.3087, 0.3405]], "relaxed_in": "r²SCAN", "before_relaxation": {"source": "a calculated one from the Alexandria database", "space_group": "P4_2/mnm", "cell": {"a": 5.013, "c": 9.934}, "sites": [["In", "4e", 0, 0, 0.3349], ["Pu", "2a", 0, 0, 0], ["O", "4f", 0.2973, 0.2973, 0], ["O", "8j", 0.3089, 0.3089, 0.3413]]}}, "values": {"formation_energy_eV_per_atom": -2.148, "energy_above_hull_meV_per_atom": 77, "cohesive_energy_eV_per_atom": 4.94, "band_gap_eV": 0.78, "gap_is_direct": false, "least_direct_gap_eV": 0.94, "density_g_per_cm3": 7.84, "volume_Å3_per_atom": 13.41, "magnetic_order": "ferromagnetic", "kind_of_order_is_decided_in_this_method": true, "net_moment_μB_per_formula_unit": 2.0, "formation_energy_with_spin_orbit_eV_per_atom": -2.203, "band_gap_with_spin_orbit_eV": 0.61, "dimensions_of_bonding": 3, "is_polar": false, "nearest_neighbours_Å": {"Pu–O": 2.06, "In–O": 2.15}, "neighbours": {"In": "6 O (2 at 2.15, 2 at 2.16 and 2 at 2.19 Å) [InO₆ octahedron, angles 76 to 101°]", "Pu": "6 O (4 at 2.06 and 2 at 2.09 Å) [PuO₆ octahedron, angles 81 to 99°]", "O1": "1 Pu at 2.09 Å and 2 In at 2.15 Å", "O2": "1 Pu at 2.06 Å and 2 In at 2.16 and 2.19 Å"}, "shortest_distances_of_other_pairs_Å": {"In–In": 3.25, "In–Pu": 3.3}, "lowest_mixture_of_other_formulas": [{"formula": "In2O3", "space_group": "Ia-3", "share_of_atoms": 0.556, "formation_energy_eV_per_atom": -1.851, "structure_is_from": "the Materials Project"}, {"formula": "PuO2", "space_group": "Fm-3m", "share_of_atoms": 0.333, "formation_energy_eV_per_atom": -3.581, "structure_is_from": "the Materials Project"}, {"formula": "O2", "space_group": "C2/m", "share_of_atoms": 0.111, "formation_energy_eV_per_atom": -0.028, "structure_is_from": "the Materials Project"}], "energy_above_that_mixture_meV_per_atom": 77}, "notes_on_the_results": {"notes": ["Through its 6 O, In shares edges with 1 In and 1 Pu, and corners with 4 In (In–O–In 126°) and 4 Pu. Through its 6 O, Pu shares edges with 2 In, and corners with 8 In.", "The formation energy is relative to tetragonal In, distorted δ-Pu (not its usual form, antiferromagnetic in r²SCAN, unlike the real metal) and O₂ molecules.", "The band gap is indirect, from a point near k = (0.39, 0.39, 0) to Γ. Both edges of the gap belong to the majority spin. The least direct gap within one spin lies at a point near k = (0.28, 0.28, 0). r²SCAN puts the filled 5f levels of plutonium too high and the empty ones too low, so the real gap may be much wider than r²SCAN's, as it was by 1.5 to 2 eV in our tests of three dioxides. Here k is in the reciprocal axes of the conventional cell."]}, "run_times": {"relaxation_and_ground_state": ["The learned potential PET-OMat, first guess at the structure, which DFT may not use (18 atoms): 9 s on 4 vCPUs (Intel Xeon).", "r²SCAN single point, 6 runs: from 12 s (18 atoms, 75 k-points, light settings) to 2.5 min (36 atoms, 32 k-points, spin-polarised, light settings) on 4 vCPUs (Intel Xeon), summing to 5.2 min.", "r²SCAN single point, 12 runs (spin-polarised): from 20 s (18 atoms, 192 k-points) to 2.3 min (36 atoms, 32 k-points, light settings) on 16 vCPUs (Intel Xeon), summing to 11 min.", "r²SCAN relaxation (18 atoms, 72 k-points, spin-polarised, 8 steps): 93 s on 16 vCPUs (Intel Xeon).", "r²SCAN single point with band energies, 4 runs (18 atoms, spin-polarised): from 34 s (75 k-points, bands at 16 k-points) to 48 s (200 k-points, bands at 79 k-points) on 16 vCPUs (Intel Xeon), summing to 2.6 min.", "r²SCAN+SOC single point with band energies, 2 runs (18 atoms, 75 k-points): 1.9 min (bands at 16 k-points) and 8.2 min (with a search for the band edges over many further k-points) on 16 vCPUs (Intel Xeon).", "Together these used 7.1 vCPU-hours."]}}